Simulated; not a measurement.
{"formula": "AgVTeO6", "space_group": "P-31c", "property": "elastic stiffness", "method": {"name": "r²SCAN, from the stresses under strains of about 1% with the atoms relaxed, at 0 K", "program": "dft", "known_error": "In our tests of r²SCAN on semiconductors and insulators without moments, the bulk modulus was typically 6% from the measured one (167 crystals), and the shear modulus 4%, mostly too high (57)."}, "notes": ["The constants are the independent ones, in Voigt's notation, with x along a and y in the plane of a and b.", "The first three moduli are a polycrystal's, as Hill's means of Reuss's and Voigt's bounds, and they give the sound speeds and the Debye temperature. The hydrostatic bulk modulus is a single crystal's, in the limit of zero pressure. The minimum conductivity is Cahill's estimate of what vibrations alone would carry in the same solid fully disordered, at high temperature, and isn't the crystal's.", "An elastically stable crystal can still have unstable vibrations.", "The values leave out spin–orbit coupling.", "The remaining notes are on the crystal's structure and ground state.", "r²SCAN puts Cu's and Ag's filled d levels too high, so such a compound's gap is typically 0.8 to 1.5 eV too narrow, and can close."], "caution": "Some of these results are doubtful; see the notes after them.", "structure": {"cell": {"a": 5.098, "c": 10.062}, "sites": [["Ag", "2b", 0, 0, 0], ["V", "2c", "1/3", "2/3", 0.25], ["Te", "2d", "2/3", "1/3", 0.25], ["O", "12i", 0.0067, 0.3863, 0.1445]], "relaxed_in": "r²SCAN", "starting_structure": "a calculated one from the Alexandria database"}, "values": {"bulk_modulus_GPa": 86.4, "shear_modulus_GPa": 27.6, "young_modulus_GPa": 74.8, "poisson_ratio": 0.36, "elastically_stable": true, "elastic_constants_GPa": {"C11": 225, "C12": 144, "C13": 40.0, "C33": 70.6, "C44": 13.4, "C15": 1.8}, "density_g_per_cm3": 5.61, "hydrostatic_bulk_modulus_GPa": 65.2, "bulk_modulus_bounds_GPa": [65.2, 108], "shear_modulus_bounds_GPa": [21.9, 33.3], "universal_anisotropy_index": 3.3, "bulk_over_shear_modulus": 3.13, "young_moduli_along_x_y_z_GPa": [129, 129, 61.9], "linear_compressibilities_along_x_y_z_per_TPa": [1.34, 1.34, 12.6], "longitudinal_sound_speed_km_per_s": 4.69, "transverse_sound_speed_km_per_s": 2.22, "mean_sound_speed_km_per_s": 2.49, "debye_temperature_K": 319, "minimum_lattice_thermal_conductivity_W_per_m_K": 0.94}, "ground_state": {"method": "r²SCAN", "program": "dft", "energy_above_hull_meV_per_atom": 36, "magnetic_order": "none"}, "notes_on_the_results": {"notes": ["The crystal is so anisotropic that its polycrystal's moduli are only a rough guide."]}, "run_times": {"this_property": ["r²SCAN relaxation in a fixed cell for the elastic constants, 4 runs (18 atoms, 1,183 k-points): from 3.6 min (7 steps) to 5.2 min (8 steps) on 16 vCPUs (AMD EPYC), summing to 17 min."]}}